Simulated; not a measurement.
{"formula": "Ca3F7", "space_group": "C2/m", "property": "orbital make-up of the electronic states", "method": {"name": "r²SCAN, with Löwdin's projections of the states", "program": "our DFT code", "known_error": "In our tests on 61 crystals, our DFT code and VASP agreed within 0.05 eV on a centre and 1 point on a share nine times in ten, but another choice of orbitals often changes a share by 10 to 60% of itself, and typically moves a centre by 0.1 eV, or by 0.3 for an early metal's d and 0.7 for a metal's p."}, "notes": ["Our DFT code projects the states on free atoms' orbitals, made orthogonal by Löwdin's method, and our own script averages over energy, so counts and shares are approximate.", "A shell's centre is the mean energy of the middle 80% of its filled states, over all its element's atoms, and its marks are the means around their 10% and 90% points. Its count includes its share of the bonds, so a formally empty shell has one too.", "What a shell has below the lowest energy that is counted, as in the 2s bands of N, O and F, is left out, so its count can be short.", "Energies are from the valence-band top, and states are counted down to −12 eV. A shell may have gaps between its marks, so its centre is a mean and needn't be a level. Weight in a distant band can pull a mark far out, and the centre too.", "The shares of the highest filled and the lowest empty state are means over any states that are degenerate with them. Those within 0.3 eV can differ, since a flatter band nearby can outweigh that state.", "The rest of the states lies in shells that aren't named, such as most elements' outer s, or in no orbital, as between the atoms. Most metals' empty p shells aren't projected on, so their neighbours' counts and shares take in part of that weight.", "The empty d shell of Ca is projected on for the shares, and not for the counts.", "The d shell of Ca is wide enough to take in part of the neighbours' states, so its weight in the filled states can be too high.", "The remaining notes are on the crystal's structure and ground state.", "Where the moments lie on non-metals, the gap in r²SCAN can be far narrower than a hybrid functional's.", "r²SCAN can choose the wrong magnetic order, or give one to a crystal that really has none."], "caution": "The crystal's structure or ground state is in some doubt; see the notes after the results.", "structure": {"cell": {"a": 6.686, "b": 3.834, "c": 9.963, "beta": 94.35}, "sites": [["Ca", "2a", 0, 0, 0], ["Ca", "4i", 0.3668, 0, 0.3184], ["F", "2c", 0, 0, 0.5], ["F", "4i", 0.0279, 0, 0.234], ["F", "4i", 0.2883, 0, 0.6073], ["F", "4i", 0.3423, 0, 0.081]], "relaxed_in": "r²SCAN", "starting_structure": "a calculated one from the Alexandria database"}, "values": {"filled_shells": {"F 2p": {"electrons_per_atom": 5.7, "centre_eV": -1.23, "lower_mark_eV": -2.6, "upper_mark_eV": -0.2}}, "shares_within_0.3_eV_of_the_valence_band_top_percent": {"F 2p": 98, "Ca 3d": 1, "the rest": 1}, "shares_within_0.3_eV_of_the_conduction_band_bottom_percent": {"F 2p": 97, "Ca 3d": 1, "the rest": 2}, "shares_of_the_highest_filled_state_percent": {"F 2p": 99}, "shares_of_the_lowest_empty_state_percent": {"F 2p": 97, "Ca 3d": 1, "the rest": 3}, "other_spins_edge_below_the_valence_band_top_eV": 0.01, "other_spins_edge_above_the_conduction_band_bottom_eV": 6.71, "top_and_bottom_have_opposite_spins": false}, "ground_state": {"method": "r²SCAN", "program": "our DFT code", "energy_above_hull_meV_per_atom": 70, "magnetic_order": "ferromagnetic", "kind_of_order_is_decided_in_this_method": false}, "notes_on_the_results": {"notes": ["The remaining notes are on the crystal's structure and ground state.", "The magnetic order is undecided, since the lowest states are too close to rank with confidence."]}, "run_times": {"this_property": ["Our DFT code, r²SCAN single point with density of states, 2 runs (10 atoms, 192 k-points, 1,734-point k-mesh for the density of states, spin-polarised): 33 to 38 s each on 16 vCPUs (AMD EPYC).", "Of these, the runs added for the analysis of the shells (methods run: r²SCAN) used 10 vCPU-minutes.", "Of these, the runs added for the analysis of the band edges (methods run: r²SCAN) used 8.8 vCPU-minutes.", "A calculation may also rest on runs that weren't added for it."]}}